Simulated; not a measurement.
{"formula": "Rb2KGaF6", "space_group": "Fm-3m", "property": "Bader charges", "method": {"name": "r²SCAN, with Bader's analysis of the density", "program": "our DFT code", "known_error": "In our tests on over 100 crystals, our DFT code's and VASP's mean charges of an element differed by 0.01 e in the median, and by about 0.3 e at most, in perchlorates, where our DFT code's match a calculation with all the electrons."}, "notes": ["A Bader charge is not an oxidation state: in a salt it's usually smaller, and in an alloy it also counts how the atoms share the space.", "Our own script averages the atoms' charges, and gives any maximum of the density on a bond between two like atoms of a non-metal or metalloid to those atoms.", "The remaining notes are on the crystal's structure and ground state.", "The gap of a halide in r²SCAN is typically 25 to 35% too narrow, by our tests."], "values": {"mean_charges_e": {"Rb": 0.92, "K": 0.88, "Ga": 2.18, "F": -0.82}, "mean_basin_volumes_Å3": {"Rb": 26.3, "K": 17.2, "Ga": 6.4, "F": 15.6}}, "structure": {"cell": {"a": 8.79}, "sites": [["Rb", "8c", 0.25, 0.25, 0.25], ["K", "4a", 0, 0, 0], ["Ga", "4b", 0.5, 0.5, 0.5], ["F", "24e", 0.2843, 0, 0]], "relaxed_in": "r²SCAN", "starting_structure": "a calculated one from the Materials Project"}, "ground_state": {"method": "r²SCAN", "program": "our DFT code", "energy_above_hull_meV_per_atom": 0, "magnetic_order": "none"}, "run_times": {"this_property": ["Our DFT code, r²SCAN single point with Bader charges (10 atoms, 6×6×6 k-mesh): 7 s on 4 vCPUs (AMD EPYC)."]}}